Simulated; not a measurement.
{"formula": "CrNbO4", "space_group": "I-4m2", "property": "band gap", "method": {"name": "HSE06, without phonons or spin–orbit coupling", "program": "dft", "known_error": "In our tests on 44 magnetic insulators of 3d metals, HSE06 missed the measured gap, mostly an edge of absorption, by 0.7 eV on average, and was usually too wide."}, "notes": ["The least direct gap is taken within one spin.", "Coordinates of k are in the reciprocal axes of the conventional cell.", "The remaining notes are on the crystal's structure and ground state.", "r²SCAN+U can choose the wrong magnetic order, or give one to a crystal that really has none."], "caution": "The crystal's structure or ground state is in some doubt; see the notes after the results.", "values": {"band_gap_eV": 1.98, "gap_type": "between opposite spins", "valence_top_at": "zone-boundary point k = (0.5, 0.5, 0.5)", "conduction_bottom_at": "Γ", "least_direct_gap_eV": 2.22, "least_direct_gap_at": "Γ", "sizes_of_the_largest_moments_within_atomic_spheres_μB": {"Cr": 2.47}}, "measured": ["Measured on CrNbO4 (alloy, P42/mnm): band gap 2.39 eV (UV-vis diffuse reflectance)."], "structure": {"cell": {"a": 3.901, "c": 9.465}, "sites": [["Cr", "2a", 0, 0, 0], ["Nb", "2c", 0, 0.5, 0.25], ["O", "4e", 0, 0, 0.2115], ["O", "4f", 0, 0.5, 0.0417]], "relaxed_in": "r²SCAN+U (U = 1 eV on Cr)", "starting_structure": "a calculated one from the Materials Project"}, "ground_state": {"method": "r²SCAN+U", "program": "dft", "energy_above_hull_meV_per_atom": 66, "band_gap_eV": 0.79, "magnetic_order": "ferromagnetic"}, "notes_on_the_results": {"notes": ["The valence top is in the majority spin, and the conduction bottom in the other.", "The remaining notes are on the crystal's structure and ground state.", "The crystal lies 66 meV per atom above another structure of this formula, one from Alexandria in space group C2/m."]}, "run_times": {"this_property": ["HSE06 single point with band energies (6 atoms, 147 k-points, bands at 5 k-points, spin-polarised): 14 s on 16 vCPUs (AMD EPYC)."]}}